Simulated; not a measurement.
{"fragment": "AlH3(N(CH3)3)", "formula": "AlC3H12N", "covered_by": "F*, 10 in the cell, or 9.9 a nm²", "face": "Rh(111)", "about": "Part of a network of reactions for the thermal atomic layer deposition of Rh on itself. The slab was cut from the crystal at rev-vdW-DF2's lattice (a = 3.811 Å), and is 6.6 Å thick, with its lowest 50% of atoms held. In rev-vdW-DF2's tests of this slab with Cl, CO and an adatom, a finer k-mesh than the energies' moved an energy of adsorption by up to 0.01 eV (0.6%), a wider cell (where the site was the same) by 0.04 eV (2.1%), and more held layers by 0.06 eV (3.0%), where the percentages are of those energies' mean size. The clean slab has no moment in rev-vdW-DF2, but r²SCAN+rVV10 has a magnetic state that is 3 meV an atom lower, which isn't used.", "method": "Plane-wave PAW DFT in our DFT code. rev-vdW-DF2 made the structures and vibrations, from starts that learned potentials proposed, and r²SCAN+rVV10, optB88-vdW and RPBE are single points on those structures. optB88-vdW is close kin to rev-vdW-DF2, so their agreement shows little. RPBE has no dispersion, so it binds large fragments too weakly, to the slab and to each other. A star marks what is adsorbed. Energies are electronic, with no zero-point energy unless they say so. PET-MAD ran with D3 dispersion. The slab is Rh64, with its lowest 32 atoms held, in a cell of 1.01 nm² by 25 Å, with a dipole correction. Its k-mesh is 2×2 shifted for structures and 3×3 shifted for energies, which are extrapolated from a Gaussian smearing of 0.2 eV. Each energy had a search for lower electronic states. rev-vdW-DF2's also tested for a magnet, and the other methods have spin only where it found one. In a bond or a structure the slab's atoms are marked (s) and the layer's (l), and z is from the slab's highest atom under the layer alone. Atoms count as bonded within 1.22 times the sum of their covalent radii plus 0.1 Å, and hollows of different stacking aren't told apart. Wavenumbers are with the slab held still, so by the reduced mass the stretch of a bond to one of its atoms is too low, by up to about half where that atom is much the lighter. The layer is held still too, so the stretch of a heavy atom's bond to one of its light atoms can be several times too low. The layer's copies are spectators, and whatever the equation names is added to them. Every structure has that same count, which stay whole on the slab but are arranged anew, and its energy is taken against the layer alone, as its own search arranged it, which needn't be the lowest way. What is added can squeeze the spectators into the rest of a small cell, which can cost more than on a wide face at this coverage. Only a metal atom that is added, bare or in a complex, may bond to spectators, and not if one of its ligands is their like. Any other bond to one counts as another species, and so as another step. Whether such a layer would form, or last at a process's temperature, isn't tested here.", "the_layer_alone_in_rev-vdW-DF2": {"copies_by_their_bonds": {"F to 2 Rh": 4, "F to 1 Rh": 3, "F to 3 Rh": 3}}, "known_errors": ["Against 9 binding energies of H, O and small molecules on Ru, Rh and Ir, derived from measurements, the mean absolute error was 0.33 eV (29% of the mean size) in rev-vdW-DF2, 0.49 (43%) in r²SCAN+rVV10, 0.33 (29%) in optB88-vdW and 0.29 (25%) in RPBE. In rev-vdW-DF2, all of them were too strong. RPBE's error is mostly that of NH₃ and two alkanes, which it binds too weakly or not at all. In rev-vdW-DF2, 7 differences between them of over 0.2 eV (0.61 on average) were 25% off, and 100% had the right sign. So rev-vdW-DF2 missed our pass mark (0.2 eV and 25%, with differences under 50% off and 85% right in sign). Trends between faces are barely tested. No measured case had a halogen, a precursor or a large ligand, or was on Mo or a compound.", "In all 26 whole reactions that were checked against tabulated enthalpies (of metal halides, carbonyls and RuO₄), all four methods put the way from the gaseous precursor to the film too far uphill, by a mean 1.6 to 1.9 eV a molecule (47% to 57% of the mean size). Their spread doesn't show this error, and how it's shared among the steps is unknown.", "That check is of clean faces. Among spectators only two values were checked, water's binding among O on Ru and CO's barrier to burning among O on Rh (with 0.44 of a layer, against the measured 0.5), and the mean absolute error was 0.18 eV (20% of the mean size) in rev-vdW-DF2, 0.33 (37%) in r²SCAN+rVV10, 0.18 (21%) in optB88-vdW and 0.27 (30%) in RPBE. These are too few for a pass.", "A lower arrangement may exist. A fragment that is no step's reactant has seldom had such a start.", "Of 161 random states and tops on covered faces, a search twice as long from another seed found one lower by over 0.1 eV for 29 (18%), by 1.12 eV at most, and only a higher one for 25. It found one for 1 of the 2 that had none.", "In 14 random cases with no spin in the narrower cells, VASP's r²SCAN+rVV10 gave the saddles' heights over their two ends within 0.008 eV of this program's on average (1.0% of their mean size), and 0.04 eV at worst."], "search": "The learned potential PET-MAD relaxed 56 starts, and then 32 changes to the lowest. The starts brought the free molecule down onto the layer or into a hole in it, or took its poses from the clean face, so a lower form may lie behind a barrier. Some were set aside, as it broke up (23 starts); a spectator rose out of contact with the slab (15 starts). Another learned potential relaxed the lowest again. DFT relaxed 3 of the proposed structures.", "reaction": "AlH3(N(CH3)3)(g) → AlH3(N(CH3)3)*", "its_energy_eV": {"covered": {"rev-vdW-DF2": -3.58, "r²SCAN+rVV10": -4.29, "optB88-vdW": -3.49, "RPBE": -1.9, "range": "2.39 eV, 72% of their mean size (0.80 eV without RPBE)", "signs": "agree"}, "clean": {"rev-vdW-DF2": -4.02, "r²SCAN+rVV10": -4.65, "optB88-vdW": -3.84, "RPBE": -2.84}}, "rise_from_the_clean_face_eV": {"rev-vdW-DF2": 0.44, "r²SCAN+rVV10": 0.36, "optB88-vdW": 0.35, "RPBE": 0.94, "range": "0.59 eV, 113% of their mean size (0.09 eV without RPBE)", "signs": "agree"}, "in_rev-vdW-DF2": {"bonded": "Al to 3 Rh; H to 1 Rh (×3)", "bonded_on_the_clean_face": "Al to 3 Rh; H to 1 Rh (×3)", "bonds_to_the_slab_Å": {"Al1–Rh(s)": [2.42, 2.42, 2.42], "H15–Rh(s)": [1.64], "H16–Rh(s)": [1.64], "H17–Rh(s)": [1.65]}, "own_bonds_Å": {"Al1–N6": 1.94, "C2–N6": 1.5, "N6–C7": 1.5, "N6–C11": 1.5, "Al1–H15": 1.84, "Al1–H16": 1.84, "Al1–H17": 1.84}, "bader_charge_e": 1.4, "bader_charges_e": {"Al1": 2.25, "C2": 0.26, "N6": -1.19, "C7": 0.26, "C11": 0.26}, "work_function_eV": {"the_layer_alone": 7.8, "with_it": 4.73}, "wavenumbers_cm-1": "49 53 64 154 155 158 221 258 258 276 277 397 401 403 455 461 465 590 790 937 946 947 964 964 1033 1090 1090 1213 1214 1240 1405 1406 1429 1429 1431 1443 1461 1461 1461 1725 1731 1747 2942 2944 2946 3025 3026 3026 3037 3039 3039", "to_the_nearest_spectators_Å": ["H15–F(l) 2.52", "H16–F(l) 2.53", "H17–F(l) 2.53"], "structure_Å": "Al1 0.00 0.00 1.81; C2 0.05 -1.43 4.21; H3 0.06 -1.45 5.31; H4 -0.83 -1.97 3.83; H5 0.96 -1.92 3.83; N6 0.02 -0.01 3.75; C7 1.23 0.73 4.21; H8 1.26 0.73 5.31; H9 2.13 0.24 3.81; H10 1.20 1.76 3.84; C11 -1.23 0.67 4.23; H12 -1.23 0.68 5.33; H13 -2.11 0.14 3.86; H14 -1.26 1.70 3.85; H15 -0.02 1.83 1.61; H16 1.58 -0.91 1.61; H17 -1.59 -0.90 1.61; Rh(s) 1.38 -0.80 -0.02; Rh(s) 0.00 1.58 -0.02; Rh(s) -1.37 -0.79 -0.02; F(l) -2.29 2.91 1.68; F(l) 3.69 0.49 1.68; F(l) -3.67 0.53 1.68"}, "doubts": ["Some of these results are doubtful; see the notes after them."], "notes_on_the_results": {"doubts": ["In rev-vdW-DF2 1 of 3 starts of AlH3(N(CH3)3)* didn't stay as they were. The lowest of those became AlH(N(CH3)3)* + 2 H*, 4.55 eV below the given state, which may be short-lived.", "On PET-MAD 37 of 56 starts of AlH3(N(CH3)3)* broke up, so it may split where it reaches the slab, as most of those starts put it in a ready hole in the layer. Its state is only the lowest that stayed whole.", "On PET-MAD 73 of 112 starts of AlH3(N(CH3)3)* on the clean face broke up, so it may split as it lands. Its state is only the lowest that stayed whole."]}, "run_times": ["a search for a fragment's layers with the learned potential PET-MAD (88 atoms): 1,709 s on 16 vCPUs (AMD EPYC).", "anneals by molecular dynamics, and relaxations with a learned potential, and not DFT (74 atoms): 104 s on one shared H100.", "relaxations with a learned potential, and not DFT, 2 runs (74 to 91 atoms): 1 to 2 s each on one shared H100.", "rev-vdW-DF2 relaxation of a slab in our DFT code, 7 runs (74 to 91 atoms): 43 to 1,279 s each on 16 vCPUs (AMD EPYC, Intel Xeon).", "rev-vdW-DF2 single point on a slab in our DFT code, with a search for lower electronic states, 7 runs (74 to 91 atoms): 21 to 797 s each on 16 vCPUs (AMD EPYC, Intel Xeon).", "a search for a fragment's poses with the learned potential PET-MAD (81 atoms): 1,325 s on 16 vCPUs (AMD EPYC).", "a search for a fragment's poses among spectators with the learned potential PET-MAD (91 atoms): 2,735 s on 16 vCPUs (Intel Xeon).", "r²SCAN+rVV10 single point on a slab in our DFT code, with a search for lower electronic states, 4 runs (74 to 91 atoms): 192 to 645 s each on 16 vCPUs (AMD EPYC, Intel Xeon).", "optB88-vdW single point on a slab in our DFT code, with a search for lower electronic states, 4 runs (74 to 91 atoms): 62 to 110 s each on 16 vCPUs (AMD EPYC, Intel Xeon).", "RPBE single point on a slab in our DFT code, with a search for lower electronic states, 4 runs (74 to 91 atoms): 60 to 103 s each on 16 vCPUs (Intel Xeon).", "rev-vdW-DF2 force constants of an adsorbate by finite differences in our DFT code, 3 runs (91 atoms): 559 to 1,215 s each on 16 vCPUs (AMD EPYC, Intel Xeon).", "rev-vdW-DF2 relaxation with a molecule's height held in our DFT code, with the learned potential PET-MAD choosing the steps, 2 runs (91 atoms): 459 to 641 s each on 16 vCPUs (AMD EPYC, Intel Xeon)."]}